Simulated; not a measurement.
{"formula": "ZnInGaO4", "space_group": "R3m", "property": "point defect", "of": {"defect": "P on Zn's site"}, "method": {"name": "DD-RSH-CAM supercell at one k-point, with the atoms relaxed from where r²SCAN left them after a search in PBEsol, and corrected for its size, with r²SCAN's changes of energy in a larger supercell of 175 atoms", "program": "VASP 6.6.1, with our DFT code for the band gap and the permittivities, and pydefect 0.10.1 for the correction", "known_error": "This sort of defect wasn't checked systematically, but donors' levels deeper than 0.1 eV were 0.4 eV from measured ones on average, and anion vacancies' 0.2 eV; those tests had no larger supercell and no relaxation in the hybrid. This method failed a later check on impurities of many sorts, though it would have passed without the cases in Ge. It missed 6 of 24 measured levels, and we allowed at most a fifth. With each missed one put at a band edge, it was off by 19% of the gap on average, and a guess of mid-gap by 28%. That leaves out 82 more, which it hadn't settled or hadn't been run for. Of the 17 in hosts other than Ge it missed 3, and was off by 14%, against that guess's 25%."}, "notes": ["Charges from +3 to +1 were calculated, in a supercell of 63 atoms whose images lie 9.9 Å apart. There, at one mean-value k-point, away from Γ, VASP relaxed 13 defect structures with PBEsol, and then, with r²SCAN, the best at each charge that the defect held. A relaxation stops, often at its first step in the second functional, once it is predicted to gain under 4 meV more in the first or 8 meV in the second, and that gain is counted. One that runs out of steps may have up to 50 meV left. The size correction (after Kumagai and Oba) uses a static permittivity of 9.4 to 13.0 by axis.", "Only the nearest neighbours are listed, so longer bonds may be left out.", "In our tests on nine oxides of Zn, Cd or main-group metals, DD-RSH-CAM's gap was always wider than the measured one, by 0.7 eV on average. So this gap may be too wide, and levels may lie nearer one edge or both than is given.", "The remaining notes are on the crystal's structure and ground state.", "The gap of an oxide of Zn, Cd, In or tetravalent Sn in r²SCAN is often half the real one."], "caution": "Some of these results are doubtful; see the notes after them.", "structure": {"cell": {"a": 3.311, "c": 25.764}, "sites": [["Zn", "3a", 0, 0, 0], ["In", "3a", 0, 0, 0.2157], ["Ga", "3a", 0, 0, 0.4316], ["O", "3a", 0, 0, 0.0977], ["O", "3a", 0, 0, 0.3553], ["O", "3a", 0, 0, 0.5074], ["O", "3a", 0, 0, 0.9235]], "relaxed_in": "r²SCAN", "starting_structure": "a calculated one from the Materials Project"}, "values": {"host_band_gap_eV": 4.47, "stable_charges": null, "transition_levels": [{"charges": "+3/+2", "above_valence_band_eV": null, "below_conduction_band_eV": null}, {"charges": "+2/+1", "above_valence_band_eV": null, "below_conduction_band_eV": null}, {"charges": "+1/0", "above_valence_band_eV": null, "below_conduction_band_eV": null}]}, "ground_state": {"method": "r²SCAN", "program": "our DFT code", "energy_above_hull_meV_per_atom": 22, "magnetic_order": "none"}, "notes_on_the_results": {"notes": ["VASP then relaxed the perfect cell and four of the defect's structures in DD-RSH-CAM, on the same lattice. The perfect cell's atoms moved by up to 0.02 Å, which gained 0.05 eV, and the defect's structures were given the same moves beforehand. The valence-band top is the perfect cell's highest level, moved by r²SCAN's step from its k-point to the true top. The gap of 4.47 eV is DD-RSH-CAM's by our DFT code on r²SCAN's structure, plus the 0.05 eV by which relaxing widened it at the cell's k-point. DD-RSH-CAM's share of exact exchange falls from 100% at short range to 24% at long range, which is the inverse of the crystal's electronic permittivity, and is half way between at 0.3 Å.", "With r²SCAN, VASP also relaxed the states that are stable or nearly so in a larger supercell, of 175 atoms whose images lie 12.8 Å apart, and corrected them likewise. That changed their energies by −0.23 eV at +3. DD-RSH-CAM wasn't run in that cell, and its energies at those charges are given the same changes.", "As the Fermi level rises through the gap, the defect's charge seems to go from +3 to +2, then +1, then 0. (+3/+2) isn't settled: at a charge of +2, no state was found that holds its electron, but with a calculated band mass of 0.23 free-electron masses that would be bound too tightly for a hydrogen-like model. (+2/+1) isn't settled: at a charge of +2, no state was found that holds its electron, but with a calculated band mass of 0.23 free-electron masses that would be bound too tightly for a hydrogen-like model. (+1/0) isn't settled: at a charge of +1, a further electron may well be held like the one before it, but this method can't show by how much. It isn't known whether the defect can turn negative.", "Counting from the valence-band top, the study from r²SCAN's energies, in HSE06's gap of 3.0 eV, has (+3/+2) not settled; (+2/+1) not settled; (+1/0) not settled. Not all of that study's levels are settled.", "At a charge of +3, it has 4 O at 1.53 to 1.56 Å, where Zn had 4 O at 2.00 Å.", "The defect's own relaxation in DD-RSH-CAM gained 0.11 eV at +3, 0.12 eV at +2 and 0.09 eV at +1.", "These further numbers aren't settled. Another state at a charge of +2 isn't counted, since some of the charge is in a band. If it is counted, then by DD-RSH-CAM's own states, at +3, +2 and +1, (+3/+2) lies 0.15 eV below the conduction-band bottom, and (+2/+1) lies 1.91 eV inside the conduction band. The energy of so spread an electron depends on the cell. At its one k-point, the perfect crystal's lowest empty level lies 0.99 eV above the conduction-band bottom, and the electron gains up to 0.48 eV by exchange with itself.", "This defect has settled charges or levels only in r²SCAN, so no other functional confirms them.", "Across a series of dopants on Zn's site in this crystal, r²SCAN, HSE06 and DD-RSH-CAM mostly agree on the trend of the levels that all three give as values. Among 15 dopants, 74 pairs of those levels have the same charges and lie at least 5% of the gap apart in some functional, and all three put 62 of these pairs in the same order. That leaves out any level that one of them doesn't settle, on which they may agree less. On whether a dopant can turn positive, negative, both or neither anywhere in the gap, they agree for 13 of the 15 whose stable charges all three give."]}, "run_times": {"this_property": ["Our DFT code, r²SCAN DFPT permittivity and Born charges with their ground state (7 atoms, 256 k-points, further k-points of its own for the field's response): 12 s on 16 vCPUs (AMD EPYC).", "Our DFT code, RPA@r²SCAN dielectric matrix at one q-point with its ground state (7 atoms, 16 k-points, 732 empty bands, 150 eV screening cutoff): 9 s on 4 vCPUs (AMD EPYC).", "Our DFT code, DD-RSH-CAM single point (7 atoms, 121 k-points): 15 s on 16 vCPUs (AMD EPYC).", "Our DFT code, DD-RSH-CAM's screened stand-in single point with band energies (7 atoms, 121 k-points, bands at 3 k-points): 36 s on 16 vCPUs (AMD EPYC).", "Our DFT code, r²SCAN single point (7 atoms, 121 k-points): 4 s on 4 vCPUs (AMD EPYC).", "Our DFT code, HSE06 single point with band energies (7 atoms, 121 k-points, bands at 3 k-points): 31 s on 16 vCPUs (AMD EPYC).", "Our DFT code, r²SCAN single point with band energies (7 atoms, 432 k-points, bands at 4 k-points): 5 s on 4 vCPUs (AMD EPYC).", "Our DFT code, r²SCAN DFPT Γ-point phonons, permittivity and Born charges with their ground state (7 atoms, 256 k-points, further k-points of its own for the field's response): 15 s on 16 vCPUs (AMD EPYC).", "pydefect, finite-size charge corrections, 21 runs: 2 to 4 s each on 4 vCPUs (AMD EPYC), summing to 64 s.", "Its runs, timed or not, include those on the perfect crystal, and the semilocal search for the defect's structures."]}}